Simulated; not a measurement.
{"formula": "C10H19NO", "space_group": "P2_1", "property": "band gap", "method": {"name": "HSE06, without phonons or spin–orbit coupling, but for the values that name the coupling", "program": "dft", "known_error": "In our tests on crystals of molecules or rare-gas atoms, HSE06's gap was 2 to 4.6 eV narrower than our G₀W₀'s and 3.8 narrower than one measured band gap, though 0.3 above one edge of absorption."}, "values": {"band_gap_eV": 6.42, "gap_type": "direct", "valence_top_at": "Γ", "conduction_bottom_at": "Γ", "least_direct_gap_eV": 6.42, "band_gap_with_spin_orbit_eV": 6.42}, "structure": {"cell": {"a": 5.01, "b": 8.633, "c": 10.852, "beta": 98.52}, "sites": [["C", "2a", 0.0208, 0, 0.2575], ["C", "2a", 0.101, 0.8017, 0.4458], ["C", "2a", 0.1275, 0.5552, 0.314], ["C", "2a", 0.1685, 0.0134, 0.1438], ["C", "2a", 0.19, 0.8617, 0.0704], ["C", "2a", 0.2008, 0.9425, 0.3772], ["C", "2a", 0.2448, 0.6477, 0.4294], ["C", "2a", 0.2873, 0.7326, 0.1605], ["C", "2a", 0.2897, 0.4098, 0.2963], ["C", "2a", 0.3732, 0.8806, 0.9717], ["H", "2a", 0.0143, 0.3321, 0.9744], ["H", "2a", 0.0781, 0.0214, 0.6745], ["H", "2a", 0.059, 0.6145, 0.7243], ["H", "2a", 0.1036, 0.1897, 0.8239], ["H", "2a", 0.1173, 0.287, 0.5819], ["H", "2a", 0.0663, 0.0975, 0.0774], ["H", "2a", 0.156, 0.4251, 0.7648], ["H", "2a", 0.1305, 0.8271, 0.5456], ["H", "2a", 0.1965, 0.3449, 0.2147], ["H", "2a", 0.2296, 0.0394, 0.4426], ["H", "2a", 0.2354, 0.5733, 0.5103], ["H", "2a", 0.2991, 0.9717, 0.906], ["H", "2a", 0.2994, 0.3348, 0.3779], ["H", "2a", 0.3882, 0.7731, 0.92], ["H", "2a", 0.3727, 0.0584, 0.1735], ["H", "2a", 0.4029, 0.9165, 0.3558], ["H", "2a", 0.459, 0.6697, 0.4266], ["H", "2a", 0.4236, 0.4129, 0.985], ["H", "2a", 0.4945, 0.44, 0.2829], ["O", "2a", 0.4698, 0.2082, 0.804], ["N", "2a", 0.0893, 0.6533, 0.2028]], "relaxed_in": "r²SCAN+rVV10", "starting_structure": "a measured one from the Crystallography Open Database"}, "ground_state": {"method": "r²SCAN+rVV10", "program": "dft", "energy_above_hull_meV_per_atom": 74, "band_gap_eV": 5.19, "magnetic_order": "none"}, "notes_on_the_results": {"notes": ["Spin–orbit coupling doesn't change the gap in r²SCAN on this structure, and so is taken not to change HSE06's.", "The remaining notes are on the crystal's structure and ground state.", "Its volume ends 9% smaller than in the measured structure from which it began. The calculation leaves out thermal and zero-point expansion."]}, "run_times": {"this_property": ["HSE06 single point with band energies (62 atoms, 16 k-points, bands at 4 k-points): 32 s on 16 vCPUs (AMD EPYC).", "r²SCAN single point, 2 runs (62 atoms): 9 s (24 k-points) and 19 s (90 k-points) on 16 vCPUs (AMD EPYC).", "r²SCAN single point with band energies, 2 runs (62 atoms, 24 k-points): 12 s (bands at 12 k-points) and 27 s (bands at 62 k-points) on 16 vCPUs (AMD EPYC).", "r²SCAN+SOC single point with band energies (62 atoms, 24 k-points, with a search for the band edges over many further k-points): 94 s on 16 vCPUs (AMD EPYC).", "Together these used 51 vCPU-minutes.", "Of these, the runs added for a study of the band edges with spin–orbit coupling (methods run: r²SCAN, r²SCAN+SOC) used 43 vCPU-minutes.", "A calculation may also rest on runs that weren't added for it."]}}